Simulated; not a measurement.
{"material": "amorphous SiO₂/largely crystalline HfO₂ with an oxide layer of 50% Dy and 50% Nd", "family": "dipole layers between amorphous silica and largely crystalline hafnia", "design": {"dopant": "Dy", "codopant": "Nd", "share": 50}, "added_cations_1e14_per_cm2": {"Dy": 3.63, "Nd": 3.63}, "method": "Learned potentials made this structure. NEP89 quenched the two films, and PET-MAD relaxed them, and then, with every mass set to 25 u, melted the middle of the stack at 5000 K, held it at 3200 K for 4.5 ps, cooled it to 1400 K in 9 ps and then to 100 K, and relaxed it. r²SCAN in our DFT code at 500 eV (PAW, Γ point, dipole correction) then relaxed it for up to 12 steps, towards 0.12 eV/Å. Atoms tagged 0 stayed where the potentials put them, and those tagged 2 moved as one body. The undoped stacks' and crystalline oxides' values were calculated beforehand in our DFT code, with the same PAW files. A threshold shift is the vacuum step of a blank, which is the same stack with a layer of HfO₂, less this stack's. The learned potential is poor for open 4f shells, so it melted Y in place of Dy, and only the DFT relaxation tells the two apart. There Dy is trivalent, with its 4f electrons held in the core, so their levels are left out of the gap. The learned potential is poor for open 4f shells, so it melted La in place of Nd, and only the DFT relaxation tells the two apart. There Nd is trivalent, with its 4f electrons held in the core, so their levels are left out of the gap.", "check_against_measurements": "This method missed its check: for six elements, differences between mean shifts were 0.32 V off, where 0.25 was allowed and predicting no change gives 0.44. That supports a large change's direction, and not its size. The other quantities are unchecked. Measured with Dy alone, in other stacks: about −0.25 V from a 1 nm cap, of which an unknown share reached the interface (Van Elshocht et al., Journal of Vacuum Science and Technology B 27, 209, 2009). No measured shift was compared for Nd.", "limits": "There is no silicon channel, gate metal or fixed charge, and the layer was put at the interface by hand. The potentials have no explicit long-range electrostatics. PET-MAD's energies favour large dipoles more than r²SCAN's do, so it probably exaggerates differences between layers. The slab's free faces can set its gap. The melt's height is fixed by an assumed volume for each oxide, which the added thickness mostly repeats.", "note": "This is one small glass. Its step scatters from glass to glass by 0.6 to 1.2 V, depending on the layer, so only the mean of many is a prediction. A state's shares are as our DFT code divides it among the atoms, and another division would give other shares.", "caution": "Some of these results are doubtful; see the notes after them.", "zero_of_the_shifts": "The blank only adds HfO₂ to HfO₂, which should shift nothing, yet its vacuum step lies 0.26 ± 0.05 V from that of the stack with no layer, for an unknown cause. So the zero of these shifts is unsure by about that much, and those from the blank were mostly more negative than the measured ones.", "threshold_shift_of_all_cells_V": {"mean": -0.592, "standard_error": 0.069, "cells": 128, "mean_from_the_stack_with_no_layer": -0.327}, "r2SCAN": {"vacuum_step_hafnia_less_silica_eV": -0.316, "slab_gap_eV": 4.001, "highest_filled_state_shares": {"O": 0.96, "Si": 0.0, "Hf": 0.04, "Dy": 0.0, "Nd": 0.0}, "lowest_empty_state_shares": {"O": 0.62, "Si": 0.15, "Hf": 0.15, "Dy": 0.06, "Nd": 0.02}, "threshold_shift_V": -1.272, "largest_force_left_eV_per_angstrom": 0.524, "dopants": {"Dy": {"effective_coordination_number": 5.25, "oxygen_bond_angstrom": 2.243, "share_of_its_oxygens_on_Si": 0.43, "share_of_its_oxygens_on_Hf": 0.76}, "Nd": {"effective_coordination_number": 6.55, "oxygen_bond_angstrom": 2.46, "share_of_its_oxygens_on_Si": 0.29, "share_of_its_oxygens_on_Hf": 0.79}}, "Si_O_Si_bridges": 40, "oxygens_on_one_Si": 15, "O_O_bonds": 0}, "structure_from_the_learned_potentials": {"cell_angstrom": [10.5, 10.5, 29.0], "elements": "O Si O O Si O O O O O O O Si Si O O Si Si O O Si O O O O O O Si Si O Si Si O Si Si Si O Si O O O Si Si O O O O O Si Si O O Si Si O O O O O O Si O O O O Si O O O O Si O O O O Hf O O Hf O O O O O O O Hf O O O O O O Hf O O O O Hf O O O Hf Hf O O Hf Hf O O O O O O O O Hf O Hf O Hf Hf O Hf O Hf O Hf O Hf Hf O Hf O O Hf O Hf Hf O O Hf O Hf O Dy O O Dy O Dy O O Nd O O O O Nd O O Nd Nd Dy", "tags": "11101010001001110000010010011111101100010101111100010010000101001011001012222211221111222121212211221211112221111112122212222121211121212221121111111111111111111111", "positions_angstrom": [[3.395, 8.268, 12.768], [0.732, 0.362, 17.407], [7.979, 1.744, 12.446], [10.174, 3.996, 5.047], [1.679, 4.402, 13.228], [6.128, 1.006, 5.525], [4.828, 2.047, 9.298], [4.032, 7.667, 8.148], [0.287, 7.834, 7.363], [8.171, 8.088, 7.713], [4.343, 2.257, 12.368], [9.475, 1.37, 5.438], [5.433, 10.312, 6.419], [3.738, 3.283, 9.204], [9.83, 8.465, 9.672], [10.205, 2.283, 10.951], [9.619, 8.668, 8.113], [2.504, 10.096, 6.681], [2.319, 4.42, 5.426], [2.261, 8.677, 5.879], [0.765, 8.012, 5.818], [7.039, 6.848, 9.837], [1.303, 0.606, 6.308], [10.314, 9.224, 5.208], [0.194, 8.127, 12.099], [5.412, 8.695, 6.102], [7.575, 3.194, 5.349], [4.643, 8.822, 11.841], [4.434, 3.799, 12.071], [7.72, 6.007, 12.399], [7.043, 5.068, 13.55], [8.832, 1.376, 11.154], [10.356, 4.342, 9.595], [4.936, 7.294, 6.844], [7.132, 7.155, 11.412], [0.813, 3.354, 10.422], [6.409, 2.52, 7.651], [6.594, 1.3, 8.713], [6.242, 6.45, 7.291], [2.148, 2.847, 9.63], [8.523, 5.543, 8.271], [9.576, 8.871, 11.2], [10.264, 0.127, 6.092], [7.771, 1.288, 9.796], [7.446, 1.41, 15.441], [4.238, 9.256, 10.334], [1.194, 3.078, 13.913], [5.274, 9.918, 12.866], [9.132, 2.937, 5.756], [0.816, 5.0, 5.679], [6.099, 10.469, 7.902], [2.167, 7.723, 9.905], [6.217, 2.586, 6.026], [9.75, 4.507, 8.145], [4.253, 2.174, 18.003], [9.269, 3.171, 7.36], [0.504, 5.069, 7.277], [4.152, 6.164, 5.968], [0.719, 6.55, 5.115], [5.624, 7.517, 11.84], [3.755, 4.588, 6.198], [4.131, 4.276, 10.524], [2.544, 9.824, 8.273], [3.454, 4.271, 7.762], [8.095, 8.421, 11.663], [7.463, 6.754, 8.284], [3.36, 4.658, 13.081], [9.586, 10.455, 11.318], [3.888, 0.28, 6.278], [4.923, 3.544, 5.7], [3.226, 8.637, 9.164], [9.679, 10.195, 7.555], [8.902, 7.74, 20.095], [2.685, 2.42, 21.933], [10.459, 2.412, 22.128], [4.089, 7.661, 22.423], [2.717, 0.663, 23.884], [7.968, 0.664, 23.884], [8.138, 10.1, 16.002], [6.397, 10.406, 19.513], [10.453, 5.908, 22.132], [7.963, 4.163, 23.899], [0.676, 9.2, 17.458], [1.3, 4.406, 11.608], [2.533, 3.974, 16.308], [1.722, 1.047, 16.325], [9.336, 4.159, 22.423], [2.713, 4.16, 23.893], [0.278, 0.657, 23.943], [8.736, 7.932, 15.778], [2.676, 5.906, 21.936], [5.722, 7.853, 18.372], [7.926, 5.906, 21.938], [4.678, 5.861, 19.188], [7.935, 2.422, 21.937], [10.459, 9.407, 22.124], [0.767, 6.836, 16.49], [6.522, 5.007, 19.59], [1.426, 2.411, 23.515], [7.965, 7.659, 23.888], [1.089, 3.642, 19.05], [5.524, 7.666, 23.953], [4.646, 9.354, 19.544], [8.159, 9.67, 19.828], [9.163, 0.802, 20.189], [0.976, 1.077, 18.848], [4.089, 4.163, 22.423], [6.677, 2.414, 23.52], [5.205, 9.411, 22.131], [9.182, 3.988, 20.224], [2.355, 8.903, 15.224], [2.876, 6.19, 18.019], [7.965, 6.299, 17.675], [4.114, 4.114, 20.163], [10.256, 6.008, 18.706], [0.274, 7.66, 23.948], [3.5, 2.114, 16.232], [5.529, 0.663, 23.945], [9.341, 7.657, 22.42], [5.522, 4.163, 23.952], [6.421, 7.281, 16.617], [4.094, 0.664, 22.419], [2.713, 7.659, 23.89], [6.673, 5.912, 23.523], [5.21, 2.415, 22.13], [8.365, 5.734, 19.74], [5.202, 5.914, 22.137], [2.523, 8.0, 17.051], [2.683, 9.41, 21.935], [1.064, 4.894, 17.536], [9.634, 7.581, 17.613], [9.568, 10.262, 14.637], [1.425, 9.407, 23.515], [5.883, 4.265, 12.693], [7.935, 9.41, 21.936], [9.793, 2.494, 18.82], [0.271, 4.158, 23.949], [9.346, 0.659, 22.418], [6.675, 9.411, 23.517], [4.108, 0.703, 20.34], [7.807, 2.559, 18.317], [1.421, 5.907, 23.519], [3.374, 9.435, 18.072], [4.31, 9.209, 14.657], [6.3, 9.114, 15.593], [2.7, 2.313, 19.682], [4.298, 7.484, 15.893], [4.337, 0.612, 15.102], [1.951, 6.842, 11.725], [4.218, 7.545, 20.319], [4.108, 5.234, 15.419], [9.702, 0.911, 17.072], [6.338, 5.909, 14.783], [9.79, 2.168, 14.757], [1.257, 5.88, 13.724], [8.374, 9.242, 17.883], [9.975, 3.66, 16.975], [8.041, 4.032, 14.286], [7.153, 3.804, 16.542], [5.4, 5.434, 17.217], [5.047, 3.217, 15.316], [0.198, 8.205, 14.474], [6.153, 2.431, 19.857], [5.955, 1.599, 13.647]]}, "structure_after_r2SCAN": {"cell_angstrom": [10.5, 10.5, 29.0], "elements": "O Si O O Si O O O O O O O Si Si O O Si Si O O Si O O O O O O Si Si O Si Si O Si Si Si O Si O O O Si Si O O O O O Si Si O O Si Si O O O O O O Si O O O O Si O O O O Si O O O O Hf O O Hf O O O O O O O Hf O O O O O O Hf O O O O Hf O O O Hf Hf O O Hf Hf O O O O O O O O Hf O Hf O Hf Hf O Hf O Hf O Hf O Hf Hf O Hf O O Hf O Hf Hf O O Hf O Hf O Dy O O Dy O Dy O O Nd O O O O Nd O O Nd Nd Dy", "tags": "11101010001001110000010010011111101100010101111100010010000101001011001012222211221111222121212211221211112221111112122212222121211121212221121111111111111111111111", "positions_angstrom": [[3.312, 7.962, 12.658], [0.022, -0.032, 17.271], [8.253, 1.914, 12.332], [10.174, 3.996, 5.047], [1.234, 4.185, 13.1], [6.128, 1.006, 5.525], [4.856, 2.064, 9.308], [4.032, 7.667, 8.148], [0.287, 7.834, 7.363], [8.171, 8.088, 7.713], [3.703, 2.131, 12.269], [9.475, 1.37, 5.438], [5.433, 10.312, 6.419], [3.708, 3.245, 9.155], [9.803, 8.403, 9.668], [10.3, 1.924, 10.551], [9.619, 8.668, 8.113], [2.504, 10.096, 6.681], [2.319, 4.42, 5.426], [2.261, 8.677, 5.879], [0.765, 8.012, 5.818], [7.051, 6.821, 9.844], [1.303, 0.606, 6.308], [10.314, 9.224, 5.208], [0.308, 8.152, 12.079], [5.412, 8.695, 6.102], [7.575, 3.194, 5.349], [4.521, 8.727, 11.816], [3.99, 3.652, 12.05], [7.314, 5.717, 12.392], [6.557, 4.812, 13.526], [8.888, 1.29, 11.037], [10.323, 4.223, 9.578], [4.936, 7.294, 6.844], [7.094, 6.991, 11.44], [0.808, 3.12, 10.224], [6.409, 2.52, 7.651], [6.594, 1.3, 8.713], [6.242, 6.45, 7.291], [2.138, 2.712, 9.393], [8.523, 5.543, 8.271], [9.6, 8.742, 11.213], [10.264, 0.127, 6.092], [7.756, 1.231, 9.773], [6.874, 1.12, 15.188], [4.119, 9.2, 10.334], [0.634, 2.931, 13.819], [4.907, 9.851, 12.898], [9.132, 2.937, 5.756], [0.816, 5.0, 5.679], [6.099, 10.469, 7.902], [2.092, 7.624, 9.845], [6.217, 2.586, 6.026], [9.75, 4.507, 8.145], [3.52, 1.803, 17.899], [9.269, 3.171, 7.36], [0.504, 5.069, 7.277], [4.152, 6.164, 5.968], [0.719, 6.55, 5.115], [5.678, 7.604, 11.812], [3.755, 4.588, 6.198], [3.906, 4.233, 10.515], [2.544, 9.824, 8.273], [3.454, 4.271, 7.762], [8.308, 7.971, 11.828], [7.463, 6.754, 8.284], [2.952, 4.541, 13.094], [9.339, 10.286, 11.342], [3.888, 0.28, 6.278], [4.923, 3.544, 5.7], [3.146, 8.578, 9.15], [9.679, 10.195, 7.555], [8.094, 7.316, 19.886], [1.832, 1.98, 21.686], [9.607, 1.972, 21.881], [3.236, 7.221, 22.176], [1.865, 0.223, 23.637], [7.116, 0.224, 23.637], [7.554, 9.806, 15.775], [5.594, 10.096, 19.314], [9.6, 5.468, 21.885], [7.11, 3.722, 23.652], [-0.004, 8.81, 17.227], [1.232, 4.065, 11.481], [1.815, 3.617, 16.192], [1.061, 0.692, 16.27], [8.483, 3.718, 22.176], [1.86, 3.72, 23.646], [-0.574, 0.217, 23.696], [8.059, 7.576, 15.585], [1.824, 5.466, 21.689], [5.176, 7.568, 18.304], [7.074, 5.466, 21.691], [3.939, 5.437, 19.024], [7.083, 1.982, 21.69], [9.607, 8.966, 21.877], [0.056, 6.442, 16.263], [5.785, 4.539, 19.363], [0.574, 1.971, 23.268], [7.113, 7.219, 23.642], [0.268, 3.168, 18.781], [4.672, 7.226, 23.706], [3.891, 8.956, 19.35], [7.301, 9.226, 19.583], [8.337, 0.341, 19.954], [0.196, 0.585, 18.756], [3.236, 3.722, 22.176], [5.825, 1.974, 23.273], [4.353, 8.971, 21.884], [8.416, 3.574, 20.0], [1.721, 8.466, 14.958], [2.264, 5.814, 17.72], [7.297, 5.895, 17.464], [3.314, 3.7, 19.932], [9.556, 5.626, 18.518], [-0.578, 7.22, 23.701], [2.783, 1.801, 16.137], [4.676, 0.222, 23.698], [8.488, 7.217, 22.173], [4.669, 3.722, 23.705], [5.787, 7.003, 16.49], [3.242, 0.224, 22.172], [1.861, 7.219, 23.643], [5.82, 5.472, 23.276], [4.358, 1.975, 21.883], [7.613, 5.321, 19.527], [4.35, 5.474, 21.89], [1.824, 7.622, 16.815], [1.831, 8.97, 21.688], [0.231, 4.457, 17.311], [8.953, 7.207, 17.41], [9.011, 9.909, 14.471], [0.573, 8.967, 23.268], [5.461, 3.917, 12.692], [7.083, 8.97, 21.689], [8.964, 2.006, 18.678], [-0.581, 3.718, 23.702], [8.493, 0.219, 22.171], [5.823, 8.971, 23.27], [3.274, 0.272, 20.111], [7.03, 2.14, 18.128], [0.569, 5.466, 23.272], [2.704, 9.043, 17.817], [3.727, 8.91, 14.566], [5.659, 8.837, 15.472], [1.889, 1.894, 19.48], [3.697, 7.198, 15.782], [3.609, 0.341, 14.975], [1.844, 6.657, 11.66], [3.407, 7.125, 20.067], [3.436, 4.938, 15.452], [9.018, 0.554, 16.9], [5.735, 5.632, 14.687], [9.141, 1.912, 14.498], [0.723, 5.684, 13.424], [7.71, 8.884, 17.664], [9.151, 3.327, 16.717], [7.534, 3.81, 14.314], [6.56, 3.574, 16.452], [4.786, 5.141, 17.104], [4.381, 2.92, 15.313], [-0.469, 7.791, 14.274], [5.289, 2.007, 19.606], [5.19, 1.402, 13.724]]}, "notes_on_the_results": {"known_limit": "Where our DFT code holds a lanthanide's 4f shell in the core, it uses pslibrary's PAW files with an added f projector. That projector was set by agreement with VASP, so a repeat in VASP isn't wholly independent. "}, "run_times": ["melt and quench of 2 cells with the learned potential PET-MAD, 64 runs (164 atoms): 3,372 to 6,911 s each on 4 vCPUs (AMD EPYC).", "r²SCAN relaxation in our DFT code, 128 runs (164 atoms): 130 to 1,704 s each on 16 vCPUs (AMD EPYC, Intel Xeon).", "HSE06 single point in our DFT code, 4 runs (164 atoms): 450 to 790 s each on 16 vCPUs (AMD EPYC)."]}